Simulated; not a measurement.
{"series": "Loss of an alkene from X in CaX2, in the gas", "what_changes": "the ligand X", "about": "These values are gathered from the members' own records, and the series may have further members that aren't given here. A pair of members is compared in the methods that have both. The methods disagree on it if two put it in opposite orders, each by more than any stated margin, and it's otherwise too close to tell if one is within that margin. Signs are counted likewise. A percentage is null where the mean size is within the margin. Agreement between methods doesn't show that they're right.", "quantities": [{"quantity": "the reaction's enthalpy at 298 K, in kJ/mol", "methods_and_checks": ["Single points, in Gaussian bases, on PBE0-D3(BJ) structures, with shared vibrational and spin–orbit terms. CCSD(T) is in a triple-zeta basis, with MP2's correction to quadruple zeta. A member may never have been made. The check that follows covers only the members that are marked as within it. On 16 measured enthalpies of reductive elimination (of H2, CH4, SiH4 or a halogen, mostly from groups 13 and 14), ωB97M-V is off by a mean of 11 kJ/mol (3.7%), and passes the marks that were set beforehand."], "members": [{"member": "Ca(NEt2)2 (X = NEt2, diethylamido)", "ωB97M-V": 84.7, "PBE0-D3(BJ)": 99.7, "r²SCAN-D4": 90.5, "ωB97M(2)": 87.9, "CCSD(T)": 84.5}, {"member": "Ca(OEt)2 (X = OEt, ethoxo)", "ωB97M-V": 54.5, "PBE0-D3(BJ)": 70.3, "r²SCAN-D4": 63.8, "ωB97M(2)": 56.6, "CCSD(T)": 52.3}, {"member": "Ca(OiPr)2 (X = OiPr, isopropoxo)", "ωB97M-V": 59.6, "PBE0-D3(BJ)": 71.0, "r²SCAN-D4": 66.4, "ωB97M(2)": 62.7, "CCSD(T)": 60.3}, {"member": "Ca(OtBu)2 (X = OtBu, tert-butoxo)", "ωB97M-V": 61.5, "PBE0-D3(BJ)": 68.7, "r²SCAN-D4": 66.1, "ωB97M(2)": 65.4, "CCSD(T)": 64.5}], "agreement": {"margin": 4.0, "all methods": {"on_each_member's_sign": {"agree": 4, "disagree": 0}, "on_each_pair's_order": {"agree": 3, "disagree": 0, "too_close_to_tell": 3}}, "PBE0-D3(BJ) against ωB97M-V": {"on_each_member's_sign": {"agree": 4, "disagree": 0}, "on_each_pair's_order": {"agree": 3, "disagree": 0, "too_close_to_tell": 3}, "mean_difference": 12.3, "mean_absolute_difference_as_percent_of_the_mean_size": 19.0, "mean_absolute_difference_in_changes_between_members_as_percent_of_their_mean_size": 31.8}, "r²SCAN-D4 against ωB97M-V": {"on_each_member's_sign": {"agree": 4, "disagree": 0}, "on_each_pair's_order": {"agree": 3, "disagree": 0, "too_close_to_tell": 3}, "mean_difference": 6.62, "mean_absolute_difference_as_percent_of_the_mean_size": 10.2, "mean_absolute_difference_in_changes_between_members_as_percent_of_their_mean_size": 16.3}, "ωB97M(2) against ωB97M-V": {"on_each_member's_sign": {"agree": 4, "disagree": 0}, "on_each_pair's_order": {"agree": 5, "disagree": 0, "too_close_to_tell": 1}, "mean_difference": 3.08, "mean_absolute_difference_as_percent_of_the_mean_size": 4.7, "mean_absolute_difference_in_changes_between_members_as_percent_of_their_mean_size": 5.9}, "CCSD(T) against ωB97M-V": {"on_each_member's_sign": {"agree": 4, "disagree": 0}, "on_each_pair's_order": {"agree": 5, "disagree": 0, "too_close_to_tell": 1}, "mean_difference": 0.325, "mean_absolute_difference_as_percent_of_the_mean_size": 2.3, "mean_absolute_difference_in_changes_between_members_as_percent_of_their_mean_size": 17.8}}}, {"quantity": "the saddle point's enthalpy over the separate reactants at 298 K, in kJ/mol", "methods_and_checks": ["Single points, in Gaussian bases, on PBE0-D3(BJ) structures, with shared vibrational and spin–orbit terms. CCSD(T) is in a triple-zeta basis, with MP2's correction to quadruple zeta. A member may never have been made. The check that follows covers only the members that are marked as within it. A check on 9 measured activation energies (of β-hydride elimination from alkyls of B, Al and Ga, and of the decay of SiH4, Si2H6 and GeH4) missed its marks, as only 5 gave a saddle in PBE0. With ωB97M-V added for such saddles, 9 of the same cases give one, and ωB97M-V is off by a mean of 10 kJ/mol (6.3%), and most on Si2H6, whose saddle lies under its products. Its changes between like molecules are 83% off, and too few are clear for a verdict."], "members": [{"member": "Ca(OEt)2 (X = OEt, ethoxo)", "ωB97M-V": 261.2, "PBE0-D3(BJ)": 257.7, "r²SCAN-D4": 254.7, "ωB97M(2)": 264.9, "CCSD(T)": 263.9}, {"member": "Ca(OiPr)2 (X = OiPr, isopropoxo)", "ωB97M-V": 265.6, "PBE0-D3(BJ)": 261.9, "r²SCAN-D4": 258.0, "ωB97M(2)": 269.6, "CCSD(T)": 269.3}, {"member": "Ca(OtBu)2 (X = OtBu, tert-butoxo)", "ωB97M-V": 261.6, "PBE0-D3(BJ)": 256.2, "r²SCAN-D4": 253.6, "ωB97M(2)": 265.9, "CCSD(T)": 263.7}], "agreement": {"margin": 4.0, "all methods": {"on_each_member's_sign": {"agree": 3, "disagree": 0}, "on_each_pair's_order": {"agree": 0, "disagree": 0, "too_close_to_tell": 3}}, "PBE0-D3(BJ) against ωB97M-V": {"on_each_member's_sign": {"agree": 3, "disagree": 0}, "on_each_pair's_order": {"agree": 1, "disagree": 0, "too_close_to_tell": 2}, "mean_difference": -4.2, "mean_absolute_difference_as_percent_of_the_mean_size": 1.6, "mean_absolute_difference_in_changes_between_members_as_percent_of_their_mean_size": null}, "r²SCAN-D4 against ωB97M-V": {"on_each_member's_sign": {"agree": 3, "disagree": 0}, "on_each_pair's_order": {"agree": 0, "disagree": 0, "too_close_to_tell": 3}, "mean_difference": -7.37, "mean_absolute_difference_as_percent_of_the_mean_size": 2.8, "mean_absolute_difference_in_changes_between_members_as_percent_of_their_mean_size": null}, "ωB97M(2) against ωB97M-V": {"on_each_member's_sign": {"agree": 3, "disagree": 0}, "on_each_pair's_order": {"agree": 1, "disagree": 0, "too_close_to_tell": 2}, "mean_difference": 4.0, "mean_absolute_difference_as_percent_of_the_mean_size": 1.5, "mean_absolute_difference_in_changes_between_members_as_percent_of_their_mean_size": null}, "CCSD(T) against ωB97M-V": {"on_each_member's_sign": {"agree": 3, "disagree": 0}, "on_each_pair's_order": {"agree": 1, "disagree": 0, "too_close_to_tell": 2}, "mean_difference": 2.83, "mean_absolute_difference_as_percent_of_the_mean_size": 1.1, "mean_absolute_difference_in_changes_between_members_as_percent_of_their_mean_size": null}}}]}